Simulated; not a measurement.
{"formula": "CsPbBr3", "space_group": "Pm-3m", "property": "relaxed structure and formation energy", "method": {"name": "r²SCAN+rVV10", "program": "dft"}, "notes": ["A learned potential took the relaxation's first steps, and DFT finished it. No distortion of lower symmetry was looked for, except any that an order of spins or orbitals brings, so the crystal may be unstable against one.", "The values with spin–orbit coupling rest on a further run, with no atom moved. All the others leave it out. In our tests on four compounds of Pb, formation energies lay 0.12 eV per atom below measured enthalpies on average without the coupling, and 0.03 below with it.", "The hull is built from a list of measured and predicted phases of these elements, in the same method. Most of those were relaxed by a learned potential and then loosely by DFT, which in a few left the potential's cell as it was.", "Without spin–orbit coupling, which lowers free atoms of Tl, Pb, Bi and Po, the cohesive energy is too high.", "The formation energy is relative to bcc Cs, fcc Pb and solid Br₂.", "A real form can lie above another if it is made at high pressure or temperature. DFT can also misrank two forms, as r²SCAN puts rutile above anatase, and hcp Co above bcc.", "Without spin–orbit coupling, the gap in r²SCAN+rVV10 of a compound of Pb, Bi or Po can be far wider than the real one, as it is in PbTe and Bi₂Te₃.", "With spin–orbit coupling a gap in r²SCAN+rVV10 is usually too narrow, so it needn't be nearer the real one than the gap without."], "values": {"formation_energy_eV_per_atom": -1.455, "energy_above_hull_meV_per_atom": 36, "cohesive_energy_eV_per_atom": 3.12, "band_gap_eV": 1.89, "gap_is_direct": true, "least_direct_gap_eV": 1.89, "density_g_per_cm3": 4.73, "volume_Å3_per_atom": 40.71, "magnetic_order": "none", "formation_energy_with_spin_orbit_eV_per_atom": -1.4, "band_gap_with_spin_orbit_eV": 0.62, "least_direct_gap_with_spin_orbit_eV": 0.62, "dimensions_of_bonding": 3, "is_polar": false, "nearest_neighbours_Å": {"Pb–Br": 2.94, "Cs–Br": 4.16}, "neighbours": {"Cs": "12 Br at 4.16 Å [CsBr₁₂ cuboctahedron]", "Pb": "6 Br at 2.94 Å [PbBr₆ octahedron]", "Br": "2 Pb at 2.94 Å (180° apart) and 4 Cs at 4.16 Å"}, "lowest_mixture_of_other_formulas": [{"formula": "CsPb2Br5", "space_group": "I4/mcm", "share_of_atoms": 0.686, "formation_energy_eV_per_atom": -1.345, "structure_is_from": "the Materials Project"}, {"formula": "Cs4PbBr6", "space_group": "R-3c", "share_of_atoms": 0.314, "formation_energy_eV_per_atom": -1.802, "structure_is_from": "the Materials Project"}], "energy_above_that_mixture_meV_per_atom": 33}, "measured": ["The measured melting point is about 840 K, by differential thermal analysis (Stoumpos et al., Crystal Growth & Design, 2013).", "The measured elastic constant C₄₄ is 2.45 GPa, at 420 K, by inelastic neutron scattering, on a single crystal (Songvilay et al., arXiv:1908.10093, 2019).", "Measured on CsPbBr3 (orthorhombic, Pnma): density 4.86 g/cm³.", "Measured on CsPbBr3 (orthorhombic, Pnma): density 4.87 g/cm³ (300 K).", "Measured: volume 40.45 Å³/atom (diffraction)."], "structure": {"cell": {"a": 5.882}, "sites": [["Cs", "1a", 0, 0, 0], ["Pb", "1b", 0.5, 0.5, 0.5], ["Br", "3c", 0, 0.5, 0.5]], "relaxed_in": "r²SCAN+rVV10", "before_relaxation": {"source": "a calculated one from the Materials Project", "space_group": "Pm-3m", "cell": {"a": 5.949}, "sites": [["Cs", "1a", 0, 0, 0], ["Pb", "1b", 0.5, 0.5, 0.5], ["Br", "3c", 0, 0.5, 0.5]]}}, "notes_on_the_results": {"notes": ["Through its 6 Br, Pb shares corners with 6 Pb (Pb–Br–Pb 180°). That count leaves out Cs.", "The crystal lies 36 meV per atom above another structure of this formula, one from the Materials Project in space group Pnma. That structure has a formation energy of −1.491 eV per atom and 36.8 Å³ per atom, and is listed with 20 atoms in its primitive cell. On its own mesh of k-points, that structure's gap is 3.3 eV in r²SCAN+rVV10.", "The relaxed crystal is itself among the listed phases, one from the Materials Project, and the Materials Project or the COD lists a sample in its space group.", "No moments survive from a start with parallel spins.", "The band gap is direct, at R."], "on_the_method": {"known_error": "On compounds with a large volume per atom in our tests, it missed measured formation enthalpies by 0.06 eV per atom and volumes by 1.7% on average. Its competing phases and elements may have used any of our builds. Put on one zero, their energies agreed within 0.13 meV per atom in nine of ten, but about one magnetic run in fifty ended in another state."}}, "run_times": {"relaxation_and_ground_state": ["r²SCAN+rVV10 single point, 2 runs (5 atoms): 5 s (32 k-points) and 8 s (54 k-points, spin-polarised) on 4 vCPUs (AMD EPYC).", "r²SCAN+rVV10 relaxation, 2 runs (5 atoms, 4 steps): 8 s (54 k-points) and 11 s (256 k-points) on 4 vCPUs (AMD EPYC).", "r²SCAN+rVV10 single point with band energies, 2 runs (5 atoms, 54 k-points): 5 s (bands at 2 k-points) and 7 s (bands at 19 k-points) on 4 vCPUs (AMD EPYC).", "r²SCAN+rVV10+SOC single point with band energies (5 atoms, 32 k-points, bands at 6 k-points): 9 s on 4 vCPUs (AMD EPYC).", "r²SCAN+rVV10+SOC single point with band energies (5 atoms, 32 k-points, with a search for the band edges over many further k-points): 5 s on 16 vCPUs (AMD EPYC).", "Together these used 4.9 vCPU-minutes."]}}